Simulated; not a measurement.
{"formula": "HfSnSe4", "space_group": "C2/m", "property": "phonon spectrum", "method": {"name": "harmonic phonons by finite displacements in r²SCAN+rVV10", "program": "The DFT code for the forces and phonopy 4.13 for the interpolation, with our own scripts for the force constants and sums", "known_error": "In our tests on crystals that r²SCAN makes metals without moments, the entropy at 298 K was typically 2% from the measured one and at worst 13% too low (13 crystals), the highest optical frequency at Γ, without any longitudinal shift, typically 4% and at worst 14% (14), and the zone's boundary wasn't tested."}, "notes": ["The force constants are from frozen waves at 6 distinct wavevectors, on a superlattice that is at least 7 Å across. The softest waves were calculated again with more k-points.", "The electrons are smeared by 0.15 eV, which weakens any anomaly that comes from the Fermi surface.", "The sums over the modes are given whether or not the crystal survives to each temperature, and leave out anharmonicity, thermal expansion and the electrons' part.", "The k-points can move a metal's low modes far: in our tests a denser mesh raised one by half in one metal, and made a large imaginary one real in another.", "An instability that the Fermi surface causes between the calculated wavevectors could be missed, as could a weak one to a uniform strain.", "The Debye temperature is that of a Debye spectrum with the same mean frequency, and can lie far from the usual one, which rests on the sound waves.", "Wavevectors q are in the reciprocal axes of the conventional cell.", "The values leave out spin–orbit coupling."], "caution": "Some of these results are doubtful; see the notes after them.", "values": {"has_imaginary_modes": false, "highest_frequency_cm-1": 242, "optical_frequencies_at_gamma_cm-1": [41, 44, 85, 111, 114, 119, 122, 146, 155, 162, 164, 177, 197, 214, 236], "frequencies_at_zone_boundary_cm-1": {"q = (1, 0, 0)": [17, 17, 37, 39, 47, 88, 112, 114, 114, 117, 144, 151, 163, 166, 176, 196, 217, 242], "q = (0, 0, 1/2)": [24, 36, 41, 55, 76, 86, 96, 119, 138, 148, 152, 159, 162, 173, 184, 196, 206, 221], "q = (1, 0, 1/2)": [30, 36, 42, 57, 75, 83, 92, 118, 137, 146, 151, 160, 164, 174, 182, 194, 204, 225], "q = (1/2, 1/2, 0)": [39, 54, 56, 87, 100, 115, 123, 125, 133, 157, 160, 160, 172, 184, 187, 193, 194, 211], "q = (1/2, 1/2, 1/2)": [42, 47, 49, 55, 93, 105, 107, 130, 131, 154, 159, 166, 170, 174, 180, 198, 212, 220]}, "dispersion_cm-1": {"(ζ, 0, 0)": {"ζ = 0": [0, 0, 0, 41, 44, 85, 111, 114, 119, 122, 146, 155, 162, 164, 177, 197, 214, 236], "ζ = 1/4*": [7, 7, 14, 40, 45, 86, 111, 114, 118, 121, 145, 155, 162, 165, 177, 197, 214, 237], "ζ = 1/2*": [12, 12, 27, 39, 45, 86, 111, 114, 117, 120, 145, 153, 162, 165, 177, 196, 215, 239], "ζ = 3/4*": [16, 16, 35, 39, 46, 87, 111, 114, 115, 118, 144, 152, 163, 166, 176, 196, 217, 241], "ζ = 1": [17, 17, 37, 39, 47, 88, 112, 114, 114, 117, 144, 151, 163, 166, 176, 196, 217, 242]}, "(0, ζ, 0)": {"ζ = 0": [0, 0, 0, 41, 44, 85, 111, 114, 119, 122, 146, 155, 162, 164, 177, 197, 214, 236], "ζ = 1/4*": [26, 37, 47, 82, 84, 95, 111, 121, 144, 147, 151, 154, 161, 166, 190, 199, 201, 212], "ζ = 1/2*": [38, 54, 57, 87, 100, 115, 123, 125, 133, 158, 159, 161, 172, 183, 188, 193, 194, 211], "ζ = 3/4*": [32, 40, 46, 83, 84, 94, 112, 119, 143, 147, 152, 156, 162, 165, 191, 196, 203, 216], "ζ = 1": [17, 17, 37, 39, 47, 88, 112, 114, 114, 117, 144, 151, 163, 166, 176, 196, 217, 242]}, "(0, 0, ζ)": {"ζ = 0": [0, 0, 0, 41, 44, 85, 111, 114, 119, 122, 146, 155, 162, 164, 177, 197, 214, 236], "ζ = 1/8": [7, 14, 24, 42, 45, 88, 109, 120, 121, 126, 146, 155, 162, 165, 178, 197, 213, 233], "ζ = 1/4*": [8, 26, 43, 48, 51, 87, 105, 120, 129, 135, 147, 158, 162, 166, 179, 197, 213, 228], "ζ = 3/8*": [19, 33, 43, 52, 69, 87, 99, 119, 135, 147, 148, 159, 162, 170, 183, 197, 208, 223], "ζ = 1/2": [24, 36, 41, 55, 76, 86, 96, 119, 138, 148, 152, 159, 162, 173, 184, 196, 206, 221]}}, "density_of_states": {"bin_width_cm-1": 20, "percent_of_modes": [1, 8, 10, 4, 8, 9, 10, 14, 13, 12, 9, 2, 0]}, "mean_frequency_cm-1": 130, "mean_frequency_by_element_cm-1": {"Hf": 91, "Sn": 120, "Se": 142}, "debye_temperature_of_the_mean_frequency_K": 249, "widest_gap_cm-1": 0, "zero_point_energy_meV_per_atom": 24.1, "vibrational_free_energy_meV_per_atom": {"50 K": 23, "100 K": 17, "200 K": -9, "298 K": -46, "600 K": -203, "1000 K": -470}, "vibrational_entropy_J_per_K_mol_atoms": {"50 K": 6.7, "100 K": 16.7, "200 K": 31.3, "298 K": 40.7, "600 K": 57.8, "1000 K": 70.4}, "isochoric_heat_capacity_J_per_K_mol_atoms": {"50 K": 10.1, "100 K": 18.4, "200 K": 22.9, "298 K": 24.0, "600 K": 24.7, "1000 K": 24.9}, "isochoric_specific_heat_at_298_K_J_per_g_K": 0.235, "mean_on_site_force_constant_N_per_m": {"Hf": 124, "Sn": 132, "Se": 104}, "rms_displacement_along_one_axis_at_298_K_Å": null, "rms_displacement_along_one_axis_at_0_K_Å": null, "rms_displacement_by_axis_at_298_K_Å": null}, "structure": {"cell": {"a": 12.733, "b": 3.778, "c": 6.645, "beta": 98.77}, "sites": [["Hf", "2a", 0, 0, 0], ["Sn", "2d", 0, 0.5, 0.5], ["Se", "4i", 0.1245, 0, 0.3702], ["Se", "4i", 0.3756, 0, 0.1219]], "relaxed_in": "r²SCAN+rVV10", "starting_structure": "a calculated one from the Alexandria database"}, "ground_state": {"method": "r²SCAN+rVV10", "program": "dft", "energy_above_hull_meV_per_atom": 60, "magnetic_order": "none"}, "notes_on_the_results": {"notes": ["No mode is imaginary at the wavevectors that were calculated. Between them the interpolation dips to 5i cm⁻¹ in a few modes, which is probably its own error. Calculated directly at q = (0, 0, 1/8), where it gave 4i, the lowest mode is 7 cm⁻¹.", "The zone's boundary is listed only where a wave doubles the cell. The softest mode there has 47% of its kinetic energy on Se, 36% on Hf and 16% on Sn, and moves the atoms mostly along b. Hf moves furthest.", "The spectrum has no gap wider than 6 cm⁻¹.", "The displacements are unsettled and may be far off, and the sums at 50 to 200 K are less sure than the rest, since they rest on the longest waves, which the interpolation makes too soft.", "It's calculated as a metal, without LO–TO splitting, so if the real crystal has a gap, the top of each band of modes may be too low.", "The dispersion's lines are in the reciprocal axes of the conventional cell, and run from Γ up to the wave that doubles the primitive cell. A point with * is interpolated, which is least sure for the lowest branches, and can make a real mode imaginary. On a superlattice under 10 Å across, a low mode with * can be off by half or more, as one was in our test of HfVGe. Here the interpolation may well make the lowest modes too soft.", "The remaining notes are on the crystal's structure and ground state.", "The ground state's bands, in r²SCAN+rVV10, touch or overlap only slightly, and that functional can close a real gap."]}, "run_times": {"this_property": ["r²SCAN+rVV10 single point, 74 runs: from 12 s (6 atoms, 640 k-points) to 3.6 min (48 atoms, 108 k-points) on 16 vCPUs, summing to 63 min.", "phonopy, phonon spectrum and thermal properties from given force constants (6 atoms): 2 s on 4 vCPUs (AMD EPYC).", "phonopy, phonon density of states from given force constants (6 atoms): 2 s on 4 vCPUs (Intel Xeon).", "phonopy, phonon dispersion from given force constants (6 atoms): 2 s on 4 vCPUs (Intel Xeon).", "Together these used 17 vCPU-hours."]}}